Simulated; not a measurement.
{"formula": "Ca2NiIr3Si4", "space_group": "P-4m2", "property": "plasma frequency and Fermi velocity", "method": {"name": "r²SCAN", "program": "The DFT code and BoltzTraP2 26.3.1", "known_error": "In our tests on 28 metals, its plasma frequencies missed the measured ones by 13% in the median and were mostly too high, most of all in the magnets Fe and FeSn, at 1.7 and 2.6 times the measured."}, "notes": ["BoltzTraP2 interpolated the bands from 765 irreducible k-points. The sums over the Fermi surface are at 300 K, without spin–orbit coupling. The plasma frequency is Drude's, unscreened. All electrons are taken to have one mean free path λ, which isn't calculated. Correlations that make electrons heavier are left out."], "values": {"plasma_frequency_eV": 4.04, "rms_fermi_velocity_1e5_m_per_s": 4.04, "resistivity_times_mean_free_path_1e-16_ohm_m2": 13.4, "lowest_plasma_frequency_eV": 2.31, "highest_plasma_frequency_eV": 4.67, "resistivity_times_mean_free_path_along_best_axis_1e-16_ohm_m2": 10.3, "resistivity_times_mean_free_path_along_worst_axis_1e-16_ohm_m2": 34.0}, "structure": {"cell": {"a": 4.052, "c": 9.994}, "sites": [["Ca", "2g", 0, 0.5, 0.2486], ["Ni", "1a", 0, 0, 0], ["Ir", "1b", 0.5, 0.5, 0], ["Ir", "2g", 0, 0.5, 0.6306], ["Si", "1c", 0.5, 0.5, 0.5], ["Si", "1d", 0, 0, 0.5], ["Si", "2g", 0, 0.5, 0.8751]], "relaxed_in": "r²SCAN", "starting_structure": "a calculated one from the Alexandria database"}, "ground_state": {"method": "r²SCAN", "program": "dft", "energy_above_hull_meV_per_atom": 71, "magnetic_order": "none"}, "notes_on_the_results": {"notes": ["The plasma frequency is 4.67 eV in the ab plane and 2.31 along c, with a root mean square of 4.04. On their own k-mesh, these sums have 0.63 states per eV and atom at the Fermi level.", "The resistivity times λ is 10.3 × 10⁻¹⁶ Ω m² in the ab plane and 34.0 along c, with a harmonic mean of 13.4."]}, "run_times": {"this_property": ["r²SCAN single point with band energies (10 atoms, 256 k-points, bands at 56 k-points): 22 s on 4 vCPUs (AMD EPYC).", "r²SCAN single point with band energies, 7 runs (10 atoms, 256 k-points): from 12 s (bands at 382 k-points) to 23 s (bands at 320 k-points) on 16 vCPUs (AMD EPYC), summing to 2.1 min.", "BoltzTraP2, band interpolation and Boltzmann transport, 4 runs (10 atoms, 8 bands): from 5 s (56 irreducible k-points) to 11 s (765 irreducible k-points) on 4 vCPUs (AMD EPYC), summing to 28 s.", "Together these used 37 vCPU-minutes."]}}